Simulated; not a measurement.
{"formula": "Na2SiO3", "space_group": "Cmc2_1", "property": "relaxed structure and ground state", "method": {"name": "rVV10", "program": "VASP 6.6.1", "in_general": "The crystal is relaxed with density functional theory in VASP, a plane-wave PAW code, using rVV10, a nonlocal van der Waals functional, with spin. DFT starts from a learned potential's guess (PET-MAD or PET-OMat) where that lies near the starting structure, and from the starting structure too where the guess goes far. A few collinear magnetic orders are tried wherever a moment survives, and the relaxation keeps the starting symmetry unless such an order lowers it. All this is at 0 K, for perfectly ordered crystals, without zero-point energy, spin–orbit coupling or a Hubbard U. VASP gives the energies, forces and stresses, and our own optimiser moves the atoms and the cell, with the stress corrected for the finite cutoff."}, "values": {"volume_Å3_per_atom": 13.02, "density_g_per_cm3": 2.59, "formation_energy_eV_per_atom": -2.473, "band_gap_eV": 3.65, "least_direct_gap_eV": 3.96, "magnetic_order": "none"}, "structure": {"cell": {"a": 10.568, "b": 6.102, "c": 4.847}, "sites": [["Na", "8b", 0.1658, 0.1612, 0], ["Si", "4a", 0, 0.341, 0.464], ["O", "4a", 0, 0.4121, 0.1236], ["O", "8b", 0.1307, 0.2105, 0.521]], "relaxed_in": "rVV10", "starting_structure": "a measured one from the Crystallography Open Database", "before_relaxation": {"space_group": "Cmc2_1", "cell": {"a": 10.43, "b": 6.02, "c": 4.81}, "sites": [["Na", "8b", 0.166, 0.161, 0], ["Si", "4a", 0, 0.334, 0.437], ["O", "4a", 0, 0.423, 0.105], ["O", "8b", 0.13, 0.214, 0.5]]}}, "measured": ["Measured at an unlisted temperature: a = 10.430 Å, b = 6.020 Å and c = 4.810 Å (Grund and Pizy, Acta Crystallographica 5, 837, 1952; COD 2310858). The relaxed volume is 3.5% larger. In the measured cell, the relaxed fractional coordinates put every atom within 0.08 Å of its measured place."], "notes_on_the_results": {"notes": ["Relaxed Na₂SiO₃: space group Cmc2_1, 12 atoms in the primitive cell, 13.02 Å³ per atom, 2.59 g/cm³", "Neighbours: Na has 5 O at 2.29 to 2.57 Å [distorted NaO₅ trigonal bipyramid]. Si has 4 O (2 at 1.62, 1 at 1.69 and 1 at 1.71 Å) [SiO₄ tetrahedron, angles 102 to 117°]. O1 has 2 Si at 1.69 and 1.71 Å (132° apart) and 2 Na at 2.40 Å. O2 has 1 Si at 1.62 Å and 4 Na at 2.29 to 2.57 Å. The shortest Na–Si distance is 3.05 Å, Si–Si 3.10 Å and Na–Na 3.12 Å.", "Formation energy: −2.473 eV per atom, from bcc Na (space group Im-3m), Si (space group Fd-3m) and O₂ molecules.", "Magnetism: no moments survive from a start with parallel spins.", "Band gap (rVV10): 3.65 eV, indirect, from the zone-boundary point k = (0, 0, 0.5) to Γ. The least direct gap is 3.96 eV, at Γ. Here k is in the reciprocal axes of the conventional cell."]}, "run_times": {"this_calculation": ["VASP, rVV10 single point, 2 runs (12 atoms): 34 s (36 k-points, spin-polarised, light settings) and 59 s (120 k-points) on 16 vCPUs (AMD EPYC).", "The learned potential PET-OMat, finite-difference Hessian to precondition DFT's relaxation (12 atoms): 17 s on 4 vCPUs (AMD EPYC).", "VASP, rVV10 relaxation (12 atoms, 36 k-points, 3 steps): 75 s on 16 vCPUs (AMD EPYC).", "VASP, rVV10 single point with band energies (12 atoms, 72 k-points, bands at 120 k-points): 2.1 min on 16 vCPUs (AMD EPYC).", "Together these used 79 vCPU-minutes."]}}